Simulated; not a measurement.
{"formula": "Sr2TeF2", "space_group": "I4/mmm", "property": "band gap under pressure", "method": {"name": "r²SCAN, from cells of slightly less and more volume with the shape and atoms relaxed, at 0 K", "program": "dft", "known_error": "In our tests of r²SCAN on nine mostly stiff crystals without moments, the gap's dE/d ln V was on average 1.0 eV from the measured one and its dE/dP 7 meV per GPa, though a soft crystal's error per GPa can be many times that."}, "notes": ["The slopes leave out spin–orbit coupling, which can change them.", "The remaining notes are on the crystal's structure and ground state.", "The gap in r²SCAN is typically 20 to 30% too narrow, by our tests."], "caution": "Some of these results are doubtful; see the notes after them.", "structure": {"cell": {"a": 4.161, "c": 13.18}, "sites": [["Sr", "4e", 0, 0, 0.3534], ["Te", "2a", 0, 0, 0], ["F", "4d", 0, 0.5, 0.25]], "relaxed_in": "r²SCAN", "starting_structure": "a calculated one, made by putting other elements into a structure from the Materials Project or the Crystallography Open Database and relaxing it with the learned potential PET-OMat"}, "values": {"gap_slope_with_pressure_meV_per_GPa": 20.3, "gap_slope_with_log_volume_eV": -1.02, "least_direct_gap_slope_with_log_volume_eV": -0.75, "hydrostatic_bulk_modulus_GPa": 50.5}, "ground_state": {"method": "r²SCAN", "program": "dft", "energy_above_hull_meV_per_atom": 16, "band_gap_eV": 2.83, "band_gap_with_spin_orbit_eV": 2.79, "magnetic_order": "none"}, "notes_on_the_results": {"notes": ["With 2% less and more volume (steps of 0.02 in ln V), and the shape and atoms relaxed, the pressure changes by +1.05 and −0.97 GPa, which is a bulk modulus of 50.5 GPa. Each 1% of volume changes a by 0.31% and c by 0.37%.", "The r²SCAN gap changes by +20 meV when squeezed and by −21 meV when stretched, so dE/d ln V is −1.02 eV and dE/dP is 20.3 meV per GPa.", "The least direct gap changes by +15 meV when squeezed and by −15 meV when stretched, so its dE/d ln V is −0.75 eV and its dE/dP is 14.8 meV per GPa.", "A slope of under 1 eV in the volume is within the method's error, so even its sign is unsure."]}, "run_times": {"this_property": ["r²SCAN relaxation in a fixed cell, 3 runs (5 atoms, 400 k-points): from 4 s to 9 s (both of those: 2 steps) on 4 vCPUs, summing to 18 s.", "r²SCAN relaxation in a fixed cell, 2 runs (5 atoms, 400 k-points, 1 step): 7 s each on 4 vCPUs (AMD EPYC).", "r²SCAN single point with band energies, 3 runs (5 atoms, bands at 40 k-points): from 5 s to 7 s (both of those: 72 k-points) on 4 vCPUs (AMD EPYC), summing to 19 s.", "Together these used 3.4 vCPU-minutes."]}}